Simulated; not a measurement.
{"stack_from_the_bottom_up": "Mo(110) | about 15 Å of melt-quenched TaN | Mo(110)", "subject": "The electrical resistance and the adhesion of a thin melt-quenched film between two conductors, as at the floor of a via in a chip's wiring.", "series": ["Conductors on both sides of about 15 Å of melt-quenched TaN (what changes is the conductor)", "Films of melt-quenched TaN between two crystals of Mo(110) (what changes is the film's thickness)"], "method": {"structure": "Plane-wave PAW r²SCAN in our DFT code, at 0 K, with a smooth cutoff centred on 510 eV and no spin–orbit coupling. The slab has 226 atoms and 84 Å², with vacuum beyond it and a dipole correction. Its crystals share one plane lattice, at which each bulk was relaxed along the normal. Each lead's outer planes keep that bulk's spacing, and the upper ones move as one block. The rest was relaxed with 10 k-points in the plane and 0.2 eV of Gaussian smearing, without spin.", "search": "The film's atoms were placed at random and heated to 5250 K between frozen leads, at a chosen density, on the learned potential PET-MAD-XS. It was cooled at once or within up to 7 ps (with every mass set to 40 u), and then briefly warmed to 700 K with the leads and its thickness free. Of 45 such quenches, PET-MAD picked the lowest that kept both leads whole and were nowhere much ordered, or else the least ordered. r²SCAN relaxed 3, which can order one further, and its lowest is given. So they're small samples of a very fast quench, chosen against order, and neither the film's lowest form nor a deposited film.", "resistance": "Landauer transmission at zero bias between two semi-infinite perfect crystals, from plane-wave PAW DFT in our DFT code, in r²SCAN, PBEsol and LAK (the meta-GGA of Lebeda, Aschebrock and Kümmel), all on one structure. The junction's potential comes from a slab of 346 atoms, with about 15 Å or more of each crystal, k-points that span 38 Å or more, a Gaussian smearing of 0.1 eV and no search for lower electronic states. Each crystal's potential comes from a bulk run of its own. The plane waves fade out smoothly around 510 eV in r²SCAN, 480 eV in PBEsol and 570 eV in LAK. The conductance per area, G, is averaged over the electrons' energies at 300 K, with the atoms at rest, and is summed over 62 inequivalent k-points in r²SCAN, on a fixed mesh of 12×10. With G₁ and G₂ the perfect crystals' ballistic conductances, the specific resistance is 1/G − (1/G₁ + 1/G₂)/2, a formula that takes the arriving electrons' directions to be randomised. 1 fΩ m² is 10⁻¹⁵ Ω m².", "adhesion": "The stack is parted at the weakest rigid cut that was found, which may run through the film, along one of its faces or just inside a lead. The rigid work of separation leaves each half's atoms as they were. The potentials ranked 71 partings, and r²SCAN their best 3. The relaxed work is the same cut's, and is lowered by any energy that the quenched film frees by rearranging, so that cut or another may relax to much less. The whole film is also parted rigidly from each lead, which strips off any of its light atoms that have bonded to that lead, and can leave one with no neighbour. Each half keeps the stack's plane lattice, and for the relaxed work was shaken and relaxed by r²SCAN, with no search for reconstructions. The energies are single points with 22 k-points and 0.15 eV of smearing, extrapolated to none, each with a search for lower electronic states, which tries other magnetic orders in r²SCAN only. PBEsol and RPBE use r²SCAN's structures, scaled evenly to their own mean volume of the two leads."}, "checks_and_errors": {"resistance": "This method missed its lab check. On sharp joins of 27 pairs of elemental metals, the main method differed from the resistances measured in cold, mostly sputtered multilayers by a factor of 1.8 on average, with 16 too high, and several off by over threefold. A magnet counted by a quarter of the sum of its two spins' resistances. Without the 4 pairs that mix most in those samples the mean factor was 1.6. Where two pairs' measurements differ by over 75%, it ordered them rightly 83% of the time. Through a layer of h-BN it was many orders of magnitude under the one measurement, whose transferred sheet may not have been in clean contact. We found no usable measurement for a conducting liner, a residue or a compound's join. As a second code, SIESTA with TBtrans repeated 88 of our smaller junctions in PBEsol, on the same structures and by the same formula. Of those, 53 had a liner or residue, and 81 were drawn at random. It gave no result on 2 more. It hadn't finished 2 more. Our DFT code's whole resistance differed from SIESTA's by a median 1.9%, and by at most 17%.", "adhesion": "Works of adhesion missed our lab check, on 12 similar pairs, nearly all with Cu. Clean cells at 0 K differed from the measurements, most of which were made hot, by 99% of their size on average (10 too high).", "our_tests_of_these_stacks": "In 12 stacks without a quenched film, longer leads with refined k-points moved the resistance by under 4%, but by 9% through graphene, and in eight denser k-points moved the work by under 1%. The other samples show how much the arrangement matters. No wider repeat or slower quench was tried.", "limits": "Each sample is one small periodic patch, whose atoms are at rest. Semilocal functionals can make an oxide or a nitride conduct too well."}, "layers_in_r²SCAN": {"lower Mo": {"crystal": "bcc", "surface_cells": 12, "principal_strains_in_the_plane_percent": [0.0, 0.0], "strain_along_the_normal_percent": 0.0}, "TaN": {"atoms": {"Ta": 53, "N": 53}, "atoms_per_nm2": 125.8, "range_of_their_heights_A": 14.82}, "upper Mo": {"crystal": "bcc", "surface_cells": 12, "principal_strains_in_the_plane_percent": [0.0, 0.0], "strain_along_the_normal_percent": 0.0, "least_angle_between_its_closest_rows_and_those_of_the_crystal_below_deg": 0}}, "resistance": {"by_method": {"r²SCAN": {"specific_resistance_fOhm_m2": 5.74, "conductance_per_fOhm_m2": 0.1514, "perfect_crystal's_ballistic_conductance_per_fOhm_m2": 1.16, "percent_of_channels_reflected": 86.9, "change_in_the_resistance_on_every_other_k_point_percent": 0.0}, "PBEsol": {"specific_resistance_fOhm_m2": 5.24, "conductance_per_fOhm_m2": 0.1646, "perfect_crystal's_ballistic_conductance_per_fOhm_m2": 1.2, "percent_of_channels_reflected": 86.2, "change_in_the_resistance_on_every_other_k_point_percent": -0.2}, "LAK": {"specific_resistance_fOhm_m2": 6.15, "conductance_per_fOhm_m2": 0.1419, "perfect_crystal's_ballistic_conductance_per_fOhm_m2": 1.12, "percent_of_channels_reflected": 87.3, "change_in_the_resistance_on_every_other_k_point_percent": 0.5}}, "range_across_methods_as_percent_of_their_mean": 15.9, "what_it_adds_to_a_via_of_10_by_10_nm_in_r²SCAN_ohm": 57.4}, "adhesion": {"the weakest cut": {"rigid_work_of_separation_J_m2": {"r²SCAN": 4.82, "PBEsol": 5.03, "RPBE": 3.99}, "relaxed_work_of_separation_J_m2": {"r²SCAN": 3.05, "PBEsol": 3.59, "RPBE": 2.38}, "where": "The cut leaves 1 N of the film below it and 53 Ta + 52 N above.", "work_functions_of_the_relaxed_faces_in_r²SCAN_eV": {"lower half": 4.66, "upper half": 4.63}}, "lower Mo | TaN": {"rigid_work_of_parting_the_whole_film_from_that_lead_J_m2": {"r²SCAN": 5.3, "PBEsol": 5.53, "RPBE": 4.43}}, "TaN | upper Mo": {"rigid_work_of_parting_the_whole_film_from_that_lead_J_m2": {"r²SCAN": 5.97, "PBEsol": 6.17, "RPBE": 5.09}}}, "other_samples": [{"r²SCAN_energy_over_the_given_form_J_m2": 0.049, "r²SCAN_specific_resistance_fOhm_m2": 5.68, "r²SCAN_rigid_work_of_separation_J_m2": 5.12, "r²SCAN_relaxed_work_of_separation_J_m2": 3.81, "notes": ["The film is disordered, apart from any layering.", "The cut leaves 1 N of the film below it and 53 Ta + 52 N above.", "As the halves relaxed, 3 of the film's 106 atoms moved by over 0.5 Å, and the furthest went 0.9 Å."]}, {"r²SCAN_energy_over_the_given_form_J_m2": 0.119, "r²SCAN_specific_resistance_fOhm_m2": 5.94, "r²SCAN_rigid_work_of_separation_J_m2": 5.03, "r²SCAN_relaxed_work_of_separation_J_m2": 2.71, "notes": ["The film is disordered, apart from any layering.", "The cut leaves 10 N + 9 Ta of the film below it and 44 Ta + 43 N above.", "As the halves relaxed, 13 of the film's 106 atoms moved by over 0.5 Å, and the furthest went 1.8 Å."]}], "with_copper_for_comparison": {"Cu(111) | about 15 Å of melt-quenched TaN | Cu(111)": {"specific_resistance_fOhm_m2": {"r²SCAN": 6.39, "PBEsol": 5.81, "LAK": 6.71}, "rigid_work_of_separation_J_m2": {"r²SCAN": 2.88, "PBEsol": 3.02, "RPBE": 2.03}, "notes": ["The cut leaves the film whole, and tears 14 Cu from the upper lead (whose planes have 14)."]}}, "bonds_and_charges_in_r²SCAN": {"TaN": {"its_atoms": {"N": {"atoms": 53, "mean_bader_charge_e": -1.68}, "Ta": {"atoms": 53, "mean_bader_charge_e": 1.59}}, "their_neighbours": {"N-N": {"shortest_A": 2.45}, "N-Mo": {"shortest_A": 2.0, "within_2.59_A": {"for_each_atom": 0.5, "mean_A": 2.16}}, "N-Ta": {"shortest_A": 1.94, "within_2.59_A": {"for_each_atom": 4.4, "mean_A": 2.17}}, "Ta-N": {"shortest_A": 1.94, "within_2.59_A": {"for_each_atom": 4.4, "mean_A": 2.17}}, "Ta-Mo": {"shortest_A": 2.68, "within_3.48_A": {"for_each_atom": 1.1, "mean_A": 3.04}}, "Ta-Ta": {"shortest_A": 2.73, "within_3.48_A": {"for_each_atom": 8.2, "mean_A": 3.1}}}, "the_leads'_atoms_that_it_touches_beyond_that_range": {"Mo": {"atoms": 24, "mean_bader_charge_e": 0.16}}}, "the leads' deeper relaxed planes": {"lower Mo": {"Mo": {"atoms": 24, "mean_bader_charge_e": 0.02}}, "upper Mo": {"Mo": {"atoms": 24, "mean_bader_charge_e": 0.02}}}, "net_bader_charge_e_per_nm2": {"lower Mo": 3.3, "TaN": -5.5, "upper Mo": 2.1}}, "notes": ["The film is disordered, apart from any layering: in its most ordered slice of 16 heavy atoms, the strongest Bragg peak off the normal has 0.81 of a lattice's amplitude, against 0.71 for random places.", "Of its 53 N atoms, the lower lead bonds to 6 and the upper to 4.", "As the halves relaxed, 20 of the film's 106 atoms moved by over 0.5 Å, and the furthest went 1.8 Å.", "r²SCAN found moments of up to 0.4 μB in the rigid upper half, counting the slab's far faces. The other methods' single points lost them, so those moments may be an artefact of r²SCAN."], "structure": {"about": "The relaxed slab. Its first 24 atoms and its next 24 are perfect crystal, which the lower and the upper lead continue.", "cell_A": [[8.9117, 0.0, 0.0], [-4.4559, 9.4523, 0.0], [0.0, 0.0, 49.0]], "atoms_A": [["Mo", 4.456, 3.151, 8.728], ["Mo", 6.684, 1.575, 8.728], ["Mo", 0.0, 0.0, 8.728], ["Mo", -2.228, 7.877, 8.728], ["Mo", 0.0, 6.302, 8.728], ["Mo", 2.228, 4.726, 8.728], ["Mo", 2.228, 1.575, 8.728], ["Mo", 4.456, 0.0, 8.728], ["Mo", 2.228, 7.877, 8.728], ["Mo", 4.456, 6.302, 8.728], ["Mo", -2.228, 4.726, 8.728], ["Mo", 0.0, 3.151, 8.728], ["Mo", 4.456, 1.575, 6.5], ["Mo", 6.684, 0.0, 6.5], ["Mo", 4.456, 7.877, 6.5], ["Mo", -2.228, 6.302, 6.5], ["Mo", 0.0, 4.726, 6.5], ["Mo", 2.228, 3.151, 6.5], ["Mo", 2.228, 0.0, 6.5], ["Mo", 0.0, 7.877, 6.5], ["Mo", 2.228, 6.302, 6.5], ["Mo", 4.456, 4.726, 6.5], ["Mo", 6.684, 3.151, 6.5], ["Mo", 0.0, 1.575, 6.5], ["Mo", 6.076, 5.848, 39.491], ["Mo", -0.608, 4.273, 39.491], ["Mo", 1.62, 2.698, 39.491], ["Mo", 3.848, 1.122, 39.491], ["Mo", 1.62, 8.999, 39.491], ["Mo", 3.848, 7.424, 39.491], ["Mo", 3.848, 4.273, 39.491], ["Mo", 6.076, 2.698, 39.491], ["Mo", 8.304, 1.122, 39.491], ["Mo", -2.836, 8.999, 39.491], ["Mo", -0.608, 7.424, 39.491], ["Mo", 1.62, 5.848, 39.491], ["Mo", -2.836, 7.424, 41.719], ["Mo", -0.608, 5.848, 41.719], ["Mo", 1.62, 4.273, 41.719], ["Mo", 3.848, 2.698, 41.719], ["Mo", 6.076, 1.122, 41.719], ["Mo", 3.848, 8.999, 41.719], ["Mo", 3.848, 5.848, 41.719], ["Mo", 6.076, 4.273, 41.719], ["Mo", -0.608, 2.698, 41.719], ["Mo", 1.62, 1.122, 41.719], ["Mo", -0.608, 8.999, 41.719], ["Mo", 1.62, 7.424, 41.719], ["Mo", 4.552, 7.715, 15.333], ["Mo", -2.158, 6.294, 15.553], ["Mo", 0.009, 4.707, 15.557], ["Mo", 2.197, 3.256, 15.225], ["Mo", 4.343, 1.601, 15.449], ["Mo", 6.74, 0.046, 15.484], ["Mo", 2.235, 6.397, 15.526], ["Mo", 4.531, 4.595, 15.407], ["Mo", 6.769, 3.092, 15.485], ["Mo", 0.132, 1.537, 15.311], ["Mo", 2.235, 0.013, 15.449], ["Mo", -0.111, 7.917, 15.39], ["Mo", 4.476, 6.29, 13.217], ["Mo", -2.189, 4.736, 13.236], ["Mo", -0.02, 3.168, 13.146], ["Mo", 2.248, 1.569, 13.147], ["Mo", 4.478, -0.009, 13.217], ["Mo", 2.233, 7.867, 13.18], ["Mo", 2.233, 4.756, 13.167], ["Mo", 4.488, 3.15, 13.188], ["Mo", 6.684, 1.584, 13.202], ["Mo", -4.446, 9.423, 13.178], ["Mo", -2.224, 7.884, 13.17], ["Mo", 0.006, 6.317, 13.216], ["Mo", 4.468, 4.727, 10.958], ["Mo", 6.68, 3.149, 10.955], ["Mo", 0.002, 1.574, 10.958], ["Mo", 2.236, -0.008, 10.959], ["Mo", -0.002, 7.871, 10.973], ["Mo", 2.23, 6.307, 10.952], ["Mo", 2.234, 3.154, 10.953], ["Mo", 4.462, 1.572, 10.948], ["Mo", 6.684, -0.005, 10.956], ["Mo", 4.455, 7.875, 10.953], ["Mo", -2.228, 6.295, 10.969], ["Mo", -0.006, 4.733, 10.954], ["Mo", 6.115, 1.151, 32.913], ["Mo", 3.758, 9.064, 32.787], ["Mo", -2.975, 7.4, 32.6], ["Mo", -0.505, 5.952, 32.892], ["Mo", 1.613, 4.236, 32.784], ["Mo", 3.729, 2.56, 32.731], ["Mo", -0.653, 8.96, 32.772], ["Mo", 1.725, 7.454, 32.997], ["Mo", 3.749, 5.782, 32.694], ["Mo", 5.961, 4.34, 32.765], ["Mo", -0.664, 2.749, 32.912], ["Mo", 1.476, 0.977, 32.544], ["Mo", 6.033, 2.707, 35.059], ["Mo", 8.322, 1.123, 35.042], ["Mo", -2.848, 9.005, 34.954], ["Mo", -0.632, 7.433, 35.05], ["Mo", 1.634, 5.832, 35.08], ["Mo", 3.827, 4.274, 35.01], ["Mo", 3.806, 1.124, 35.005], ["Mo", 1.604, 9.017, 35.084], ["Mo", 3.895, 7.406, 35.028], ["Mo", 6.069, 5.85, 35.01], ["Mo", -0.631, 4.284, 35.046], ["Mo", 1.612, 2.68, 35.018], ["Mo", 6.072, 4.28, 37.265], ["Mo", -0.61, 2.694, 37.261], ["Mo", 1.623, 1.124, 37.252], ["Mo", -0.622, 9.007, 37.266], ["Mo", 1.63, 7.42, 37.271], ["Mo", 3.86, 5.848, 37.254], ["Mo", 3.836, 2.704, 37.264], ["Mo", 6.069, 1.126, 37.268], ["Mo", 3.856, 9.003, 37.25], ["Mo", -2.837, 7.428, 37.261], ["Mo", -0.607, 5.848, 37.273], ["Mo", 1.621, 4.264, 37.262], ["N", -2.097, 8.971, 24.418], ["Ta", -1.251, 6.577, 20.53], ["N", 1.456, 6.071, 26.943], ["N", -0.651, 8.095, 21.78], ["N", 0.04, 0.146, 28.936], ["Ta", 2.944, 8.806, 23.195], ["Ta", -2.765, 8.433, 22.26], ["N", 1.096, 3.181, 21.485], ["Ta", 6.87, 0.888, 28.175], ["N", 5.996, 1.55, 16.725], ["N", 3.551, 4.21, 23.125], ["N", -2.165, 8.821, 31.155], ["N", 8.111, 0.909, 26.455], ["N", 4.027, 1.534, 25.707], ["Ta", 2.923, 3.984, 20.667], ["N", -3.041, 6.447, 21.56], ["Ta", 1.377, 9.072, 30.492], ["Ta", -2.088, 5.229, 23.199], ["N", 5.952, 4.11, 26.668], ["N", -1.185, 8.139, 28.088], ["Ta", 5.063, 2.78, 18.111], ["Ta", -2.461, 6.003, 27.199], ["N", 6.794, 0.133, 18.887], ["N", -3.162, 8.742, 20.072], ["N", 0.317, 1.733, 19.41], ["N", 3.843, 2.25, 21.333], ["N", 2.599, 6.602, 18.973], ["Ta", 4.709, 6.783, 19.832], ["Ta", 0.905, 7.892, 27.771], ["Ta", 5.397, 5.424, 30.168], ["Ta", 0.606, 1.804, 27.779], ["N", 2.067, 8.744, 21.316], ["N", -1.411, 4.395, 21.393], ["N", 1.898, 2.355, 23.947], ["N", 5.083, 6.857, 28.62], ["N", 5.118, 6.929, 17.621], ["N", 4.206, 6.512, 26.248], ["N", 0.457, 3.109, 29.416], ["N", 3.562, 3.134, 16.735], ["Ta", -0.19, 3.815, 19.778], ["Ta", 4.122, 6.072, 22.586], ["N", 3.346, 1.062, 18.873], ["Ta", 4.844, 0.453, 21.631], ["N", -1.602, 5.375, 28.984], ["Ta", 2.337, 6.84, 25.136], ["N", 2.043, 6.726, 23.08], ["Ta", 5.535, 2.593, 30.472], ["Ta", 1.963, 1.333, 20.712], ["N", 2.484, 7.538, 29.179], ["Ta", -1.583, 9.379, 26.523], ["Ta", 4.022, 2.264, 23.672], ["Ta", 0.467, 6.279, 18.152], ["N", -0.341, 3.101, 16.699], ["N", 4.54, 1.026, 31.51], ["Ta", 1.663, 6.156, 30.514], ["N", 5.094, 0.262, 23.55], ["Ta", 7.882, 1.553, 17.807], ["Ta", 3.151, 5.033, 17.781], ["Ta", 1.961, 2.051, 17.859], ["N", 3.384, 4.079, 26.835], ["N", 2.653, 1.58, 27.933], ["Ta", -0.516, 1.466, 30.482], ["Ta", -0.779, 4.282, 30.703], ["Ta", 0.454, 9.408, 17.946], ["Ta", 8.186, 0.035, 20.381], ["Ta", 4.258, 8.381, 27.21], ["N", 4.59, 4.592, 19.316], ["Ta", -2.289, 8.266, 18.138], ["Ta", -0.652, 2.446, 22.517], ["Ta", 4.706, 2.59, 27.506], ["N", 1.433, 7.869, 16.791], ["Ta", 2.26, 2.81, 25.848], ["N", 6.917, 3.253, 18.918], ["N", 0.322, 7.492, 31.475], ["N", -0.397, 7.934, 19.061], ["Ta", 3.352, 8.13, 17.691], ["Ta", 1.573, 4.476, 23.219], ["N", 1.73, 3.969, 18.757], ["Ta", -0.477, 7.804, 23.886], ["Ta", 4.386, 4.669, 25.127], ["Ta", 7.295, 2.846, 25.558], ["Ta", 0.561, 0.68, 24.771], ["Ta", 5.913, 0.34, 25.477], ["Ta", -3.478, 7.384, 24.796], ["Ta", 0.267, 4.898, 28.23], ["Ta", 3.165, 0.736, 29.834], ["N", 0.327, 0.594, 22.254], ["N", 0.851, 0.351, 17.246], ["N", -0.458, 3.903, 23.969], ["Ta", 1.984, 6.84, 20.945], ["Ta", -2.43, 5.225, 18.011], ["N", 0.533, 5.699, 20.245], ["N", 4.297, 3.94, 29.247], ["Ta", -1.09, 7.264, 29.972], ["Ta", 2.394, 3.491, 30.221], ["N", 6.655, 1.762, 21.44], ["Ta", -0.006, 5.274, 25.487], ["N", -1.652, 6.359, 25.147], ["N", 0.373, 3.516, 26.602], ["Ta", 4.154, 8.013, 30.28], ["N", 7.533, 1.244, 24.103], ["N", 5.765, 3.457, 24.137], ["Ta", 3.306, 5.651, 28.059], ["N", 5.022, 1.118, 29.033], ["N", -2.021, 5.884, 31.523], ["Ta", 5.738, 3.384, 20.822]]}, "run_times": ["r²SCAN relaxation of a bulk crystal, in our DFT code (1 atoms): 5 s on 8 vCPUs (AMD EPYC).", "r²SCAN relaxation of the bulk crystals on their common plane lattice, in our DFT code (1 atoms): 9 s on 8 vCPUs (AMD EPYC).", "melting and quenching of the film with the learned potentials PET-MAD-XS and PET-MAD (226 atoms): 2,403 s on 16 vCPUs (AMD EPYC).", "r²SCAN relaxation of the stack, in our DFT code, 3 runs (226 atoms): 155 to 336 s each on one H200.", "r²SCAN single point, in our DFT code, 29 runs (60 to 226 atoms): 44 to 409 s each on one H200.", "search for the weakest rigid cut with the learned potentials PET-MAD-XS and PET-MAD, 3 runs (226 atoms): 172 to 186 s each on 16 vCPUs (AMD EPYC).", "r²SCAN relaxation of one of the parted halves, in our DFT code, 6 runs (61 to 165 atoms): 17 to 72 s each on one H200.", "PBEsol relaxation of a bulk crystal, in our DFT code (1 atoms): 5 s on 8 vCPUs (AMD EPYC).", "PBEsol single point, in our DFT code, 9 runs (60 to 226 atoms): 24 to 117 s each on one H200.", "RPBE relaxation of a bulk crystal, in our DFT code (1 atoms): 5 s on 8 vCPUs (AMD EPYC).", "RPBE single point, in our DFT code, 9 runs (60 to 226 atoms): 28 to 198 s each on one H200.", "r²SCAN transmission in our DFT code, 3 runs (346 atoms): 211 to 236 s each on one H200.", "PBEsol transmission in our DFT code (346 atoms): 190 s on one H200.", "LAK transmission in our DFT code (346 atoms): 263 s on one H200."]}